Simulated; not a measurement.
{"formula": "ZnBeTe2", "space_group": "P-4m2", "property": "refractive index and optical absorption", "method": {"name": "r²SCAN with spin–orbit coupling, by independent particles, with the shift that would give HSE06's gap without the coupling, and without excitons, local fields or phonons", "program": "dft", "known_error": "In our tests it missed 15 measured gaps of compounds of Tl, Pb or Bi by 0.4 eV on average, mostly too low, and eight refractive indices were 4% too high."}, "notes": ["Each transition is smeared by 0.1 eV, which limits how well an onset is placed.", "The onsets share the error of HSE06's gap. In our tests on 150 semiconductors to which it gave 1 to 4 eV, HSE06 missed the measured gap by 0.3 eV on average, and was up to about 1 eV too narrow in ionic ones.", "The remaining notes are on the crystal's structure and ground state.", "The gap in r²SCAN+rVV10 is typically 20 to 30% too narrow, by our tests.", "With spin–orbit coupling a gap in r²SCAN+rVV10 is usually too narrow, so it needn't be nearer the real one than the gap without."], "values": {"refractive_index_at_long_wavelengths": 2.68, "electronic_permittivity": 7.2, "refractive_index_at_589_nm": 2.89, "refractive_index_at_589_nm_by_polarisation": {"across c": 2.88, "along c": 2.9}, "birefringence_at_long_wavelengths": 0.019, "birefringence_at_589_nm": 0.017, "abbe_number": null, "onset_of_direct_absorption_at_1_per_μm_eV": 2.88, "onset_above_band_gap_eV": 0.63, "onset_of_direct_absorption_at_10_per_μm_eV": 3.6, "direct_absorption_at_589_nm_per_μm": 0, "efficiency_of_an_ideal_solar_cell_0.5_μm_thick_by_direct_absorption_percent": 5.8}, "structure": {"cell": {"a": 4.132, "c": 5.899}, "sites": [["Zn", "1a", 0, 0, 0], ["Be", "1c", 0.5, 0.5, 0.5], ["Te", "2g", 0, 0.5, 0.2703]], "relaxed_in": "r²SCAN+rVV10", "starting_structure": "a calculated one, made by putting other elements into a structure from the Materials Project or the Crystallography Open Database and relaxing it with the learned potential PET-OMat"}, "ground_state": {"method": "r²SCAN+rVV10", "program": "dft", "energy_above_hull_meV_per_atom": 18, "magnetic_order": "none"}, "notes_on_the_results": {"notes": ["Every transition is moved up by 0.34 eV, which without the coupling would make the least direct gap 2.79 eV, as in HSE06. The coupling narrows r²SCAN's least direct gap by 0.28 eV, to 2.17 eV, which the shift makes 2.51 eV. It narrows r²SCAN's band gap by 0.28 eV, and the same change turns the 2.53 eV in HSE06 into 2.25 eV.", "Direct absorption that is under 1 per μm, but can still matter in a thick piece, begins at the least direct gap of 2.51 eV.", "Some polarisation reaches 1 per μm at 2.82 eV, and at 3.15 eV all of them do, a spread of 0.33 eV. By axis, it is first reached at 2.82 eV across c and 3.15 eV along c.", "Up to 10 eV, the mean ε₂, smoothed, has a peak of 19 at 5.5 eV.", "The mean index rises by 0.1868 from 656 to 486 nm, for an Abbe number of 10.1, which doesn't count, since the crystal absorbs at or near those wavelengths.", "Sunlight (AM1.5G) offers 9.8 mA/cm² above the band gap of 2.25 eV, of which a film 500 nm thick on a mirror, with no reflection at its front, absorbs 3.3 by direct transitions. With only the radiative loss of a perfect absorber with that gap, a film's efficiency would be 5.8%.", "Without the coupling, by the same functional and shift, absorption would reach 1 per μm at 3.06 eV, which is 0.53 eV above its band gap of 2.53 eV; the spread between polarisations would be 0.22 eV; the index at 589 nm would be 2.88; a film's efficiency would be 3.9%."]}, "run_times": {"this_property": ["r²SCAN single point, 2 runs (4 atoms): 4 s (96 k-points) and 8 s (392 k-points) on 4 vCPUs (AMD EPYC).", "r²SCAN single point with band energies, 3 runs (4 atoms, 96 k-points): from 4 s (bands at 16 k-points) to 9 s (bands at 79 k-points) on 4 vCPUs (AMD EPYC), summing to 19 s.", "HSE06 single point with band energies (4 atoms, 108 k-points, bands at 4 k-points): 10 s on 16 vCPUs (AMD EPYC).", "r²SCAN+SOC single point with band energies (4 atoms, 96 k-points, with a search for the band edges over many further k-points): 5 s on 16 vCPUs (AMD EPYC).", "r²SCAN+SOC single point with independent-particle optics (4 atoms, 245 k-points, 52,920-point k-mesh for the optics, 40 empty bands): 12 min on 32 vCPUs (AMD EPYC).", "r²SCAN single point with independent-particle optics (4 atoms, 245 k-points, 52,920-point k-mesh for the optics, 20 empty bands): 3.7 min on 16 vCPUs (AMD EPYC).", "r²SCAN single point with independent-particle optics (4 atoms, 150 k-points, 20 empty bands): 24 s on 4 vCPUs (AMD EPYC).", "Together these used 7.5 vCPU-hours."]}}